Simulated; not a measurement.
{"formula": "MoB", "space_group": "I4_1/amd", "property": "phonon-limited electrical resistivity", "method": {"name": "Harmonic phonons and their coupling to the electrons by linear response in r²SCAN, without spin–orbit coupling, and then the Boltzmann equation, whose result our own script scales to the converged plasma energy", "program": "dft", "known_error": "In our tests it gave 0.35 to 1.6 times the measured resistivities of 37 compounds, and typically 0.85 times."}, "notes": ["The mesh of phonons stands for a supercell 14 Å wide. The electrons' smearing of 0.4 eV, with which the phonons were calculated, can hide a weak charge-density wave. For the sums over the Fermi surface, the phonons and their coupling were interpolated onto a much denser mesh.", "The resistivity that is given without an axis is the inverse of the conductivity's mean over directions, the mean free path is a mean too, and the plasma energy a root mean square.", "In our tests on 20 superconductors, λ in r²SCAN was typically 1.5 times the value inferred from experiment."], "caution": "Some of these results are doubtful; see the notes after them.", "values": {"resistivity_300K_microohm_cm": 13, "resistivity_by_axis_300K_microohm_cm": {"a": 12, "c": 17}, "resistivity_rise_300K_percent_per_K": 0.43, "resistivity_77K_microohm_cm": 1.1, "resistivity_of_8nm_wire_along_best_of_three_axes_300K_microohm_cm": 24, "current_weighted_mean_free_path_300K_nm": 8.3, "drude_lifetime_300K_fs": 12, "electronic_thermal_conductivity_by_wiedemann_franz_300K_W_per_m_K": 55, "plasma_energy_eV": 5.6, "plasma_energy_by_axis_eV": {"a": 5.9, "c": 4.8}, "root_mean_square_fermi_speed_1e6_m_per_s": 0.63, "states_of_both_spins_at_fermi_level_per_eV_per_atom": 0.31, "electron_phonon_coupling_lambda": 0.4, "transport_electron_phonon_coupling": 0.42, "phonon_energy_below_which_half_of_the_transport_coupling_lies_meV": 28, "phonon_energy_below_which_half_of_the_resistivity_at_77K_lies_meV": 25}, "measured": ["Measured: resistivity 45 μΩ cm (α, tetragonal).", "Measured: resistivity 45 μΩ cm (α, 298 K)."], "structure": {"origin_choice": 2, "cell": {"a": 3.115, "c": 16.963}, "sites": [["Mo", "8e", 0, 0.25, 0.0718], ["B", "8e", 0, 0.25, 0.2196]], "relaxed_in": "r²SCAN", "starting_structure": "a measured one from the Crystallography Open Database"}, "ground_state": {"method": "r²SCAN", "program": "dft", "energy_above_hull_meV_per_atom": 0, "magnetic_order": "none"}, "notes_on_the_results": {"notes": ["In μΩ cm, the resistivity is 1207 times the transport coupling, λ_tr, over the square of the plasma energy in eV, times 0.84 for how fully 300 K excites the phonons, and times 0.97 for the rest: the current favours the states that scatter least, and the bands change within kT of the Fermi level. The rise with temperature and the value at 77 K are by Ziman's formula, which at 77 K lay 10 to 80% above the full Boltzmann equation in our tests.", "The wire is a square one along a, the best of three directions at right angles, whose walls scatter every electron diffusely. Wires in other directions may differ: in our two tests on cubic metals, they gave up to 7% more in NiAl, and about twice as much in ReO₃.", "The mean free path isn't scaled to the converged plasma energy, and its convergence with the mesh for the Fermi surface wasn't checked. With an eighth of the points on the mesh for the Fermi surface, the resistivity comes out within 1%, and the wire's differs by 2%. The full mesh's density of states is within 3% of the converged one. The phonons' own mesh wasn't refined. The phonons were calculated directly at none of the wavevectors that would double the primitive cell, so an instability there could be missed."]}, "run_times": {"this_property": ["r²SCAN single point, 2 runs (8 atoms): 7 s (100 k-points) and 10 s (1,024 k-points) on 4 vCPUs (AMD EPYC).", "r²SCAN relaxation (8 atoms, 576 k-points, 4 steps): 13 s on 4 vCPUs (AMD EPYC).", "r²SCAN DFPT electron–phonon coupling with its ground state, Boltzmann resistivity and Eliashberg equations (8 atoms, 200 k-points, 25-point q-mesh, 5,400-point fine k- and q-mesh): 69 min on 16 vCPUs (AMD EPYC).", "Together these used 19 vCPU-hours."]}}